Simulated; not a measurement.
{"formula": "La3Pd20Si6", "space_group": "Fm-3m", "property": "optical response and colour of a metal", "method": {"name": "r²SCAN", "program": "dft", "known_error": "In our tests on 21 metals, its reflectance near 633 nm missed the measured one by 4 percentage points in the median, but by 19 to 28 in copper, TiN and AuAl₂, and in an earlier test by 38 in VN."}, "notes": ["The spectrum is that of independent particles, without local fields or spin–orbit coupling. The free electrons' damping isn't calculated, but taken as 0.1 eV. The transitions between bands are smeared by 0.1 eV, and their lifetimes, which would smooth peaks and dips, are left out.", "A reflectance is a flat surface's at normal incidence, and the colour is that of its mirror reflection in daylight. They and ε are means over polarisations. The film is free-standing and has that mean ε, and the sunlight is AM1.5G. The sphere is far smaller than the wavelength, and a value for a range is a mean over photon energy. The dip is the lowest clear local minimum from 390 to 750 nm, and its place is only rough.", "r²SCAN misplaces the f levels of La, so the transitions from or to them are unreliable.", "The lowest plasmon is taken as the first energy at which ε₁ rises through zero with an ε₂ under 2, or under 5 if that zero is sharp. The strongest peak of energy loss can lie far higher. Over 8 eV ε₁ often grazes zero, so the plasmon can be many eV wide, and another zero could have counted. Its energy hasn't been tested against measurement."], "values": {"unscreened_plasma_energy_of_free_electrons_eV": 2.91, "lowest_plasmon_eV": 21.97, "interband_onset_eV": null, "reflectance_percent": {"450 nm": 41, "550 nm": 48, "633 nm": 53, "650 nm": 53}, "permittivity_at_633_nm": {"ε1": -1.6, "ε2": 17}, "dip_in_reflectance": {"wavelength_nm": 460, "reflectance_percent": 41}, "interband_ε2": {"0.5 eV": 66, "0.75 eV": 33, "1 eV": 25, "1.25 eV": 29, "1.5 eV": 24, "2 eV": 16, "3 eV": 13, "5 eV": 6.5}, "plasmonic_quality_−ε1/ε2_at_633_nm": 0.1, "colour_CIELAB": {"L*": 75, "a*": 1, "b*": 6, "C*": 6}, "sunlight_absorbed_by_an_opaque_piece_percent": 46, "daylight_through_a_10_nm_film_percent": 31, "absorption_of_a_small_sphere_in_water_um2_per_um3": {"400 to 700 nm": 17, "700 to 1350 nm": 5.7}, "mean_interband_ε2_from_800_to_2500_nm": 33}, "structure": {"cell": {"a": 12.36}, "sites": [["La", "4a", 0, 0, 0], ["La", "8c", 0.25, 0.25, 0.25], ["Pd", "32f", 0.3859, 0.3859, 0.3859], ["Pd", "48h", 0, 0.1738, 0.1738], ["Si", "24e", 0.2675, 0, 0]], "relaxed_in": "r²SCAN", "starting_structure": "a calculated one from the Materials Project"}, "ground_state": {"method": "r²SCAN", "program": "dft", "energy_above_hull_meV_per_atom": 0, "magnetic_order": "none"}, "notes_on_the_results": {"notes": ["The mean ε₁ first rises through zero at 0.93 eV, but with an ε₂ of 25 that is too damped to count as a plasmon. The lowest zero that is sharp, or has little loss, is the plasmon at 21.97 eV.", "Up to 8 eV, the mean ε₂ of the transitions between bands has a local peak of 6.9 at 6.3 eV. It is already over 1 at 0.3 eV, the lowest energy that is looked at, so no onset is given. A clear window, in which it stays under 1 just above the plasmon, is looked for only where the plasmon lies under 5 eV.", "The absorption of a small sphere of it in water has no strong, clear peak between 0.5 and 5 eV, but rises to 66 μm² per μm³ by 5 eV. The sphere's plasmon needs ε₁ near −3.5 and a small ε₂."]}, "run_times": {"this_property": ["r²SCAN single point with independent-particle optics (29 atoms, 5×5×5 k-mesh, 486 bands, k·p interpolation between the k-points): 5.8 min on 4 vCPUs (Intel Xeon)."]}}